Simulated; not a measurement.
{"formula": "VAsTe4", "space_group": "C2/m", "property": "orbital make-up of the electronic states", "method": {"name": "r²SCAN+rVV10, with Löwdin's projections of the states", "program": "our DFT code", "known_error": "In our tests on 61 crystals, our DFT code and VASP agreed within 0.05 eV on a centre and 1 point on a share nine times in ten, but another choice of orbitals often changes a share by 10 to 60% of itself, and typically moves a centre by 0.1 eV, or by 0.3 for an early metal's d and 0.7 for a metal's p."}, "notes": ["Our DFT code projects the states on free atoms' orbitals, made orthogonal by Löwdin's method, and our own script averages over energy, so counts and shares are approximate.", "A shell's centre is the mean energy of the middle 80% of its filled states, over all its element's atoms, and its marks are the means around their 10% and 90% points. Its count includes its share of the bonds, so a formally empty shell has one too.", "Energies are from the Fermi level, and states are counted down to −17 eV. A shell may have gaps between its marks, so its centre is a mean and needn't be a level. Weight in a distant band can pull a mark far out, and the centre too.", "Densities of states are of both spins, and are converged to about 5%, except beside narrow peaks and in dips. Those at the Fermi level are averaged over about 0.1 eV, so beside a steep edge they take in its tail.", "The rest of the states lies in shells that aren't named, such as most elements' outer s, or in no orbital, as between the atoms. Most metals' empty p shells aren't projected on, so their neighbours' counts and shares take in part of that weight.", "These states are calculated without spin–orbit coupling, which would split Te 5p.", "The remaining notes are on the crystal's structure and ground state.", "r²SCAN+rVV10 can give a metal moments that are too large, or that the real one lacks, and can choose the wrong order."], "caution": "The crystal's structure or ground state is in some doubt; see the notes after the results.", "values": {"filled_shells": {"V 3d": {"electrons_per_atom": 3.9, "centre_eV": -1.52, "lower_mark_eV": -4.0, "upper_mark_eV": -0.4}, "As 4s": {"electrons_per_atom": 1.8, "centre_eV": -10.97, "lower_mark_eV": -13.9, "upper_mark_eV": -4.4}, "As 4p": {"electrons_per_atom": 3.1, "centre_eV": -4.45, "lower_mark_eV": -10.6, "upper_mark_eV": -1.4}, "Te 5s": {"electrons_per_atom": 1.9, "centre_eV": -10.93, "lower_mark_eV": -12.6, "upper_mark_eV": -7.2}, "Te 5p": {"electrons_per_atom": 4.2, "centre_eV": -2.57, "lower_mark_eV": -5.2, "upper_mark_eV": -0.7}}, "states_at_the_fermi_level_per_eV_per_atom": 0.31, "mean_states_per_eV_per_atom_in_ranges_from_the_fermi_level": {"−1.5 to 0 eV": 0.81, "−0.3 to 0 eV": 0.48, "0 to 0.3 eV": 0.29, "0 to 1.5 eV": 0.37}, "shares_at_the_fermi_level_percent": {"Te 5p": 71, "V 3d": 19, "As 4s": 3, "As 4p": 3, "Te 5s": 1, "the rest": 2}, "states_at_the_fermi_level_per_eV_per_atom_of_its_element": {"V 3d": 0.36, "As 4s": 0.059, "As 4p": 0.049, "Te 5s": 0.006, "Te 5p": 0.33}}, "structure": {"cell": {"a": 13.496, "b": 3.55, "c": 7.125, "beta": 98.47}, "sites": [["V", "2a", 0, 0, 0], ["As", "2d", 0, 0.5, 0.5], ["Te", "4i", 0.1253, 0, 0.3411], ["Te", "4i", 0.3781, 0, 0.1407]], "relaxed_in": "r²SCAN+rVV10", "starting_structure": "a calculated one from the Alexandria database"}, "ground_state": {"method": "r²SCAN+rVV10", "program": "our DFT code", "energy_above_hull_meV_per_atom": 89, "magnetic_order": "ferromagnetic", "kind_of_order_is_decided_in_this_method": false}, "notes_on_the_results": {"notes": ["Within 1.5 eV of the Fermi level the density of states, per eV and atom and averaged over about 0.1 eV, is highest (0.99) at −0.85 eV. Within 1.5 eV of the Fermi level it is lowest (0.21) at +1.35 eV.", "The remaining notes are on the crystal's structure and ground state.", "The magnetic order is undecided, since the lowest states are too close to rank with confidence."]}, "run_times": {"this_property": ["Our DFT code, r²SCAN+rVV10 single point with density of states (6 atoms, 500 k-points, 3,610-point k-mesh for the density of states, spin-polarised): 77 s on 16 vCPUs (AMD EPYC)."]}}